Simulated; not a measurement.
{"formula": "Ni5CuZn4", "space_group": "P4/mmm", "property": "relaxed structure and formation energy", "method": {"name": "r²SCAN", "program": "dft", "known_error": "On alloys and other crystals with few anions or none in our tests, it missed measured formation enthalpies by 0.05 eV per atom and volumes by 1.5% on average. Its competing phases and elements may have used any of our builds. Put on one zero, their energies agreed within 0.13 meV per atom in nine of ten, but about one magnetic run in fifty ended in another state."}, "notes": ["A learned potential took the relaxation's first steps, and DFT finished it. No distortion of lower symmetry was looked for, except any that an order of spins or orbitals brings, so the crystal may be unstable against one.", "The hull is built from a list of measured and predicted phases of these elements, in the same method. Most of those were relaxed by a learned potential and then loosely by DFT, which in a few left the potential's cell as it was.", "In our tests the cohesive energies of 22 transition metals missed by 0.4 eV per atom on average, and a compound carries its elements' errors in proportion.", "The states at the Fermi level are averaged over about 0.1 eV.", "A label such as Ni1 counts that element's sites, in the structure's order.", "The formation energy is relative to ferromagnetic fcc Ni, fcc Cu and hcp Zn.", "Our list of phases has no other structure of this formula, so none was compared."], "values": {"formation_energy_eV_per_atom": -0.183, "energy_above_hull_meV_per_atom": 20, "cohesive_energy_eV_per_atom": 3.49, "band_gap_eV": 0.0, "states_at_fermi_level_per_eV_per_atom": 0.44, "unenhanced_sommerfeld_coefficient_mJ_per_K2_per_mol_of_atoms": 1.04, "density_g_per_cm3": 8.99, "volume_Å3_per_atom": 11.42, "magnetic_order": "none", "dimensions_of_bonding": 3, "is_polar": false, "nearest_neighbours_Å": {"Ni–Cu": 2.44, "Ni–Zn": 2.45}, "neighbours": {"Ni1": "8 Zn at 2.47 Å and 6 Ni (2 at 2.78 and 4 at 2.88 Å)", "Ni2": "8 Zn (4 at 2.46 and 4 at 2.48 Å) and 6 Ni (1 at 2.77, 1 at 2.78 and 4 at 2.88 Å)", "Ni3": "4 Cu at 2.44 Å, 4 Zn at 2.45 Å and 6 Ni (1 at 2.69, 1 at 2.77 and 4 at 2.88 Å)", "Cu": "8 Ni at 2.44 Å, 2 Zn at 2.70 Å and 4 Cu at 2.88 Å", "Zn1": "8 Ni (4 at 2.46 and 4 at 2.47 Å) and 6 Zn (1 at 2.79, 1 at 2.80 and 4 at 2.88 Å)", "Zn2": "8 Ni (4 at 2.45 and 4 at 2.48 Å), 1 Cu at 2.70 Å and 5 Zn (1 at 2.80 and 4 at 2.88 Å)"}, "lowest_mixture_of_other_formulas": [{"formula": "NiZn", "space_group": "P4/mmm", "share_of_atoms": 0.8, "formation_energy_eV_per_atom": -0.254, "structure_is_from": "the Materials Project"}, {"formula": "Cu", "share_of_atoms": 0.1}, {"formula": "Ni", "share_of_atoms": 0.1}], "energy_above_that_mixture_meV_per_atom": 20}, "structure": {"cell": {"a": 2.876, "c": 13.805}, "sites": [["Ni", "1a", 0, 0, 0], ["Ni", "2g", 0, 0, 0.2015], ["Ni", "2g", 0, 0, 0.4025], ["Cu", "1d", 0.5, 0.5, 0.5], ["Zn", "2h", 0.5, 0.5, 0.101], ["Zn", "2h", 0.5, 0.5, 0.3041]], "relaxed_in": "r²SCAN", "before_relaxation": {"source": "a calculated one from the Alexandria database", "space_group": "P4/mmm", "cell": {"a": 2.932, "c": 13.885}, "sites": [["Ni", "1a", 0, 0, 0], ["Ni", "2g", 0, 0, 0.2017], ["Ni", "2g", 0, 0, 0.4028], ["Cu", "1d", 0.5, 0.5, 0.5], ["Zn", "2h", 0.5, 0.5, 0.1011], ["Zn", "2h", 0.5, 0.5, 0.3041]]}}, "notes_on_the_results": {"notes": ["The relaxed crystal is itself among the listed phases, one from Alexandria.", "No lower state came from starting with parallel or opposed spins."]}, "run_times": {"relaxation_and_ground_state": ["The learned potential PET-OMat, first guess at the structure, which DFT may not use (10 atoms): 10 s on 4 vCPUs (AMD EPYC).", "r²SCAN single point, 12 runs: from 10 s (10 atoms, 288 k-points, light settings) to 31 s (20 atoms, 144 k-points, spin-polarised, light settings) on 4 vCPUs (AMD EPYC), summing to 3.8 min.", "r²SCAN relaxation (10 atoms, 324 k-points, 5 steps): 17 s on 4 vCPUs (AMD EPYC).", "r²SCAN single point with band energies (10 atoms, 392 k-points, bands at 198 k-points): 12 s on 16 vCPUs (AMD EPYC).", "Together these used 20 vCPU-minutes."]}}